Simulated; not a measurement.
{"formula": "BaMoO4", "space_group": "I4_1/a", "property": "the elastic constants, and the bulk, shear and Young's moduli", "method": {"name": "small strains, starting from the crystal as relaxed in PBE+U (U = 4.38 eV on Mo)", "program": "our DFT code", "run_in": "PBE+U", "as_run": ["Our DFT code strained the relaxed crystal, in PBE+U."], "in_general": "The cell is strained slightly along each independent direction, its atoms are relaxed, and the elastic constants are read from the stresses, in the ground state's own method and magnetic order. The moduli are Hill's means for a dense polycrystal at 0 K. They say how a perfect crystal gives at first, and nothing of when it yields or breaks. Our DFT code, VASP or ABINIT gives the forces and stresses, and our own scripts fit the constants to them. Outside our DFT code they also relax the atoms, and they correct VASP's stress for its cutoff."}, "notes": ["Our DFT code strained the relaxed crystal, in PBE+U."], "structure": {"origin_choice": 2, "cell": {"a": 5.666, "c": 12.909}, "sites": [["Ba", "4a", 0, 0.25, 0.125], ["Mo", "4b", 0, 0.25, 0.625], ["O", "16f", 0.1191, 0.017, 0.7018]], "relaxed_in": "PBE+U (U = 4.38 eV on Mo)", "starting_structure": "a measured one from the Crystallography Open Database"}, "values": {"bulk_modulus_in_GPa": 55, "shear_modulus_in_GPa": 23, "Young's_modulus_in_GPa": 61}, "notes_on_the_results": {"notes": ["Elastic constants in GPa (atoms relaxed under strains of about 1%, x along a and y in the plane of a and b): C₁₁ = 87.2, C₁₂ = 46.4, C₁₃ = 38.9, C₃₃ = 76.8, C₄₄ = 24.9, C₆₆ = 28.2, C₁₆ = −9.0.", "A polycrystal, by Hill's mean: bulk modulus 55.2 GPa, shear modulus 23.2 GPa, Young's modulus 61.0 GPa, Poisson's ratio 0.32."]}, "run_times": {"this_calculation": ["Our DFT code, PBE+U relaxation in a fixed cell for the elastic constants, 4 runs (12 atoms, 5×5×5 k-mesh): from 16 s (6 steps) to 31 s (7 steps) on 16 vCPUs (AMD EPYC), summing to 94 s.", "Our DFT code, PBE+U relaxation in a fixed cell for the elastic constants (12 atoms, 5×5×5 k-mesh, 1 step): 6 s on 4 vCPUs (AMD EPYC).", "Together these used 25 vCPU-minutes."]}}